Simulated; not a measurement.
{"formula": "CuZn2Al", "space_group": "Pmmn", "property": "relaxed structure and formation energy", "method": {"name": "r²SCAN", "program": "dft", "known_error": "On alloys and other crystals with few anions or none in our tests, it missed measured formation enthalpies by 0.05 eV per atom and volumes by 1.5% on average. Its competing phases and elements may have used any of our builds. Put on one zero, their energies agreed within 0.13 meV per atom in nine of ten, but about one magnetic run in fifty ended in another state."}, "notes": ["The hull is built from a list of measured and predicted phases of these elements, in the same method. Most of those were relaxed by a learned potential and then loosely by DFT, which in a few left the potential's cell as it was.", "In our tests the cohesive energies of 22 transition metals missed by 0.4 eV per atom on average, and a compound carries its elements' errors in proportion.", "The states at the Fermi level are averaged over about 0.1 eV.", "The formation energy is relative to fcc Cu, hcp Zn and fcc Al.", "Our list of phases has no other structure of this formula, so none was compared."], "structure": {"origin_choice": 2, "cell": {"a": 4.536, "b": 5.207, "c": 4.601}, "sites": [["Cu", "2a", 0.25, 0.25, 0.1628], ["Zn", "4e", 0.25, 0.0015, 0.6588], ["Al", "2b", 0.25, 0.75, 0.1495]], "relaxed_in": "r²SCAN", "before_relaxation": {"source": "a calculated one from the Alexandria database", "space_group": "Pmmn", "origin_choice": 2, "cell": {"a": 4.608, "b": 5.267, "c": 4.673}, "sites": [["Cu", "2a", 0.25, 0.25, 0.1636], ["Zn", "4e", 0.25, 0.0013, 0.6596], ["Al", "2b", 0.25, 0.75, 0.15]]}}, "values": {"formation_energy_eV_per_atom": -0.066, "energy_above_hull_meV_per_atom": 63, "cohesive_energy_eV_per_atom": 2.67, "band_gap_eV": 0.0, "states_at_fermi_level_per_eV_per_atom": 0.19, "unenhanced_sommerfeld_coefficient_mJ_per_K2_per_mol_of_atoms": 0.45, "density_g_per_cm3": 6.76, "volume_Å3_per_atom": 13.58, "magnetic_order": "none", "dimensions_of_bonding": 3, "is_polar": false, "nearest_neighbours_Å": {"Zn–Zn": 2.59, "Cu–Al": 2.6}, "neighbours": {"Cu": "4 Al (2 at 2.60 and 2 at 2.68 Å) and 8 Zn (2 at 2.62, 2 at 2.66 and 4 at 2.74 Å) [anticuboctahedron]", "Zn": "4 Zn (1 at 2.59, 1 at 2.62 and 2 at 2.70 Å), 4 Al (1 at 2.61, 1 at 2.68 and 2 at 2.76 Å) and 4 Cu (1 at 2.62, 1 at 2.66 and 2 at 2.74 Å) [anticuboctahedron]", "Al": "4 Cu (2 at 2.60 and 2 at 2.68 Å) and 8 Zn (2 at 2.61, 2 at 2.68 and 4 at 2.76 Å) [anticuboctahedron]"}, "shortest_distances_of_other_pairs_Å": {"Al–Al": 3.72, "Cu–Cu": 3.76}, "lowest_mixture_of_other_formulas": [{"formula": "CuZn7", "space_group": "P-6m2", "share_of_atoms": 0.5, "formation_energy_eV_per_atom": -0.048, "structure_is_from": "Alexandria"}, {"formula": "Cu3ZnAl4", "space_group": "R-3m", "share_of_atoms": 0.5, "formation_energy_eV_per_atom": -0.21, "structure_is_from": "our own calculations"}], "energy_above_that_mixture_meV_per_atom": 63}, "notes_on_the_results": {"notes": ["DFT reaches this structure both by itself and after a learned potential has taken the relaxation's first steps. No distortion of lower symmetry was looked for, except any that an order of spins or orbitals brings, so the crystal may be unstable against one.", "No lower state came from starting with parallel spins."]}, "run_times": {"relaxation_and_ground_state": ["The learned potential PET-MAD, first guess at the structure, which DFT may not use (8 atoms): 15 s on 4 vCPUs (AMD EPYC).", "r²SCAN single point, 6 runs (8 atoms): from 7 s (96 k-points, spin-polarised) to 12 s (784 k-points) on 4 vCPUs (AMD EPYC), summing to 54 s.", "r²SCAN relaxation, 3 runs (8 atoms): from 9 s (336 k-points, 6 steps) to 16 s (350 k-points, 11 steps) on 16 vCPUs (AMD EPYC), summing to 40 s.", "r²SCAN relaxation (8 atoms, 128 k-points, 5 steps): 12 s on 4 vCPUs (AMD EPYC).", "r²SCAN single point with band energies (8 atoms, 420 k-points, bands at 325 k-points): 11 s on 16 vCPUs (AMD EPYC).", "Together these used 19 vCPU-minutes."]}}